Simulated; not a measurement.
{"material": "amorphous Si₀.₇Be₀.₃O₁.₇ on monolayer MoS₂", "family": "amorphous insulators on monolayer channels", "design": {"channel": "MoS2", "host": "Si", "guest": "Be", "share": 0.3, "nitrogen": 0}, "what": "one cell of amorphous Si₀.₇Be₀.₃O₁.₇", "formula": "Be14O78Si32", "method": "Quenched from the melt with the learned potential PET-MAD, which also gave the vibrations, and relaxed with its cell in r²SCAN (our DFT code). The gap with vibrations is from one snapshot, so its difference from the gap at rest is noisy. A gap is at Γ. It passes over one filled level for every 20 anions, and up to as many empty ones that are spread over fewer than ten atoms. The optical permittivity is from r²SCAN in VASP.", "check_against_measurements": {"summary": "This method failed its check, against 20 barriers for holes by photoemission on MoS₂ and WS₂ of one or more layers. A change of insulator was 1.31 eV off (root mean square), where 0.5 was allowed and predicting no change gives 1.28. The values were 1.0 eV off, and the worst, one each of TiO₂ and ZnO, 2.5 eV. Three changes of channel on silica were 0.95 eV off, against 0.57. Six conduction edges by internal photoemission were from 0.4 eV too low to 1.4 eV too high. These figures are from before hydrogen was tethered to the anions in the melt. The channel's gap, which the barrier for electrons subtracts, is unchecked, as are the density, the permittivity and the bonds.", "properties": {}}, "caveats": ["By our own rule, a cell is partly crystallised if its cations' strongest Bragg peak is over half a perfect crystal's. Glassy ones have 0.15 to 0.4 of it, and some lie between.", "The hybrid's gaps of these glasses can miss those of real films by about 2 eV either way. Silica's is 9.9 eV against a measured 8.9 (Afanas'ev and Stesmans, 2000)."], "quench_ps": 13.8, "partly_crystallised": false, "density_g_cm3": 2.183, "optical_permittivity_zz": 2.164, "gap_ev": {"r2scan": 5.642, "hse06": 6.752, "dielectric_dependent_pbe0": 9.681, "dielectric_dependent_pbe0_with_vibrations": 9.424}, "cations": {"Be": {"anions_around": 3.286, "median_bond_angstrom": 1.593}, "Si": {"anions_around": 4.0, "median_bond_angstrom": 1.616}}, "largest_force_left_ev_angstrom": 0.023, "structure_from_learned_potential": {"lattice_angstrom": [[12.025, 0.0, 0.0], [0.0, 12.025, 0.0], [0.0, 0.0, 12.025]], "sites_fractional": [["O", 0.7947, 0.5506, 0.3498], ["O", 0.7668, 0.7752, 0.3267], ["O", 0.8909, 0.6685, 0.8487], ["O", 0.6052, 0.3983, 0.0578], ["Be", 0.5499, 0.3674, 0.185], ["O", 0.1775, 0.1932, 0.8118], ["Si", 0.3563, 0.6849, 0.7691], ["O", 0.7104, 0.5047, 0.9318], ["Be", 0.7094, 0.738, 0.0797], ["O", 0.1062, 0.5833, 0.8535], ["O", 0.5997, 0.6379, 0.3711], ["O", 0.5512, 0.0154, 0.9061], ["Si", 0.1052, 0.3045, 0.8309], ["O", 0.1723, 0.1601, 0.4268], ["Si", 0.6502, 0.1108, 0.9119], ["O", 0.3977, 0.2512, 0.809], ["Si", 0.357, 0.7257, 0.3037], ["Be", 0.208, 0.7951, 0.7603], ["Be", 0.0768, 0.9221, 0.7973], ["Be", 0.5628, 0.1887, 0.5624], ["Si", 0.5237, 0.945, 0.586], ["O", 0.7299, 0.1678, 0.3198], ["Si", 0.2846, 0.9765, 0.6446], ["Si", 0.9574, 0.2804, 0.2837], ["O", 0.6843, 0.7317, 0.9399], ["Si", 0.6288, 0.2533, 0.3234], ["Si", 0.746, 0.4263, 0.0369], ["O", 0.2339, 0.9737, 0.5219], ["Be", 0.0304, 0.5797, 0.0816], ["O", 0.282, 0.3436, 0.371], ["O", 0.4353, 0.0293, 0.3084], ["Si", 0.3582, 0.0725, 0.2074], ["O", 0.0296, 0.2776, 0.9384], ["O", 0.8101, 0.865, 0.8083], ["O", 0.5751, 0.2584, 0.4496], ["O", 0.8668, 0.367, 0.3332], ["Si", 0.5896, 0.7328, 0.6778], ["Be", 0.5583, 0.1468, 0.1195], ["O", 0.4312, 0.3965, 0.2108], ["O", 0.5356, 0.409, 0.8367], ["O", 0.2266, 0.7489, 0.0642], ["O", 0.3456, 0.6333, 0.2037], ["Si", 0.7137, 0.6525, 0.3011], ["Si", 0.3054, 0.1543, 0.8033], ["O", 0.8386, 0.9777, 0.2761], ["O", 0.9287, 0.2288, 0.5803], ["O", 0.945, 0.1575, 0.3345], ["O", 0.6858, 0.6508, 0.1693], ["O", 0.2218, 0.3769, 0.1581], ["O", 0.7033, 0.6867, 0.7331], ["O", 0.0786, 0.7906, 0.8174], ["Be", 0.5638, 0.6882, 0.9058], ["Si", 0.2509, 0.6225, 0.112], ["O", 0.9862, 0.9915, 0.8425], ["O", 0.1057, 0.9662, 0.3524], ["O", 0.9557, 0.2651, 0.1503], ["O", 0.5351, 0.2962, 0.6391], ["O", 0.1213, 0.34, 0.5345], ["O", 0.4455, 0.0726, 0.094], ["Si", 0.5762, 0.4788, 0.9434], ["O", 0.8317, 0.3368, 0.9836], ["Si", 0.0213, 0.685, 0.8783], ["Si", 0.7507, 0.8815, 0.2424], ["Si", 0.1704, 0.9006, 0.2548], ["O", 0.5388, 0.6644, 0.5783], ["Si", 0.9097, 0.0956, 0.577], ["O", 0.3289, 0.5558, 0.7968], ["O", 0.6075, 0.8625, 0.6538], ["Be", 0.7731, 0.4401, 0.2675], ["O", 0.2956, 0.7611, 0.8643], ["O", 0.2001, 0.3938, 0.8636], ["O", 0.8211, 0.061, 0.4819], ["O", 0.1311, 0.5807, 0.1654], ["O", 0.5583, 0.0716, 0.5932], ["O", 0.2703, 0.5469, 0.0035], ["O", 0.4065, 0.8796, 0.004], ["O", 0.4044, 0.9165, 0.6444], ["O", 0.0754, 0.3312, 0.3215], ["Si", 0.5063, 0.6043, 0.46], ["Si", 0.7756, 0.7397, 0.8356], ["Si", 0.522, 0.2896, 0.7758], ["Si", 0.3189, 0.3331, 0.2376], ["O", 0.4546, 0.8123, 0.2706], ["O", 0.0293, 0.0378, 0.5495], ["O", 0.6295, 0.9405, 0.2685], ["Be", 0.53, 0.364, 0.522], ["Si", 0.9983, 0.3449, 0.5943], ["O", 0.522, 0.9002, 0.4592], ["Be", 0.1247, 0.4463, 0.1531], ["O", 0.3188, 0.1972, 0.2185], ["O", 0.2423, 0.7974, 0.3093], ["Be", 0.099, 0.7787, 0.0827], ["O", 0.6165, 0.2051, 0.8195], ["O", 0.9265, 0.4427, 0.5369], ["O", 0.772, 0.0626, 0.8851], ["Be", 0.313, 0.8026, 0.982], ["Si", 0.2266, 0.522, 0.8782], ["O", 0.6456, 0.1589, 0.0349], ["Si", 0.1319, 0.0374, 0.4618], ["O", 0.7582, 0.848, 0.1145], ["O", 0.8041, 0.4662, 0.146], ["Si", 0.9561, 0.332, 0.0346], ["O", 0.3121, 0.103, 0.6798], ["O", 0.4958, 0.7123, 0.7829], ["O", 0.5098, 0.591, 0.962], ["O", 0.3897, 0.6581, 0.4151], ["Si", 0.8317, 0.0866, 0.3512], ["O", 0.1946, 0.9264, 0.7349], ["O", 0.5479, 0.2203, 0.2208], ["O", 0.852, 0.047, 0.6863], ["Si", 0.8574, 0.9925, 0.809], ["O", 0.0769, 0.8585, 0.1706], ["O", 0.0302, 0.3495, 0.7277], ["Si", 0.434, 0.0035, 0.9706], ["Be", 0.871, 0.4647, 0.4248], ["O", 0.0184, 0.4519, 0.0685], ["O", 0.653, 0.3794, 0.2792], ["O", 0.2569, 0.9864, 0.1905], ["Si", 0.1662, 0.2938, 0.4166], ["O", 0.3346, 0.0641, 0.9008], ["O", 0.5007, 0.4753, 0.4867], ["O", 0.2783, 0.7273, 0.6711], ["O", 0.0195, 0.6926, 0.0172], ["Si", 0.5119, 0.9194, 0.3277]]}, "structure_after_r2scan": {"lattice_angstrom": [[11.946, -0.186, 0.016], [-0.186, 12.223, 0.367], [0.016, 0.367, 11.852]], "sites_fractional": [["O", 0.7939, 0.5501, 0.3437], ["O", 0.769, 0.7769, 0.3262], ["O", 0.8878, 0.6726, 0.8586], ["O", 0.6154, 0.3941, 0.0431], ["Be", 0.5569, 0.3621, 0.1685], ["O", 0.1855, 0.2001, 0.8197], ["Si", 0.3521, 0.6963, 0.7726], ["O", 0.7125, 0.5171, 0.9141], ["Be", 0.7029, 0.7477, 0.0827], ["O", 0.0994, 0.5863, 0.8596], ["O", 0.6025, 0.6399, 0.3821], ["O", 0.5524, 0.0178, 0.9087], ["Si", 0.1103, 0.3063, 0.8274], ["O", 0.1654, 0.1598, 0.4039], ["Si", 0.6569, 0.1087, 0.9176], ["O", 0.4081, 0.2469, 0.821], ["Si", 0.3516, 0.7213, 0.3106], ["Be", 0.2069, 0.8048, 0.7673], ["Be", 0.0793, 0.9243, 0.8107], ["Be", 0.5639, 0.1903, 0.5592], ["Si", 0.5235, 0.9487, 0.587], ["O", 0.7275, 0.1693, 0.3304], ["Si", 0.288, 0.9896, 0.6508], ["Si", 0.9494, 0.283, 0.2721], ["O", 0.6782, 0.7335, 0.9462], ["Si", 0.6297, 0.2551, 0.3204], ["Si", 0.7531, 0.4388, 0.0216], ["O", 0.2434, 0.9912, 0.5235], ["Be", 0.0272, 0.5624, 0.0934], ["O", 0.285, 0.34, 0.3485], ["O", 0.4298, 0.0244, 0.3096], ["Si", 0.3544, 0.0677, 0.2046], ["O", 0.025, 0.2745, 0.9309], ["O", 0.8114, 0.8671, 0.8171], ["O", 0.5723, 0.2661, 0.4453], ["O", 0.8698, 0.3738, 0.3205], ["Si", 0.5891, 0.7374, 0.6809], ["Be", 0.5615, 0.1412, 0.1232], ["O", 0.4375, 0.3903, 0.1851], ["O", 0.5445, 0.4089, 0.8217], ["O", 0.2194, 0.7431, 0.0747], ["O", 0.3398, 0.6304, 0.2141], ["Si", 0.7134, 0.6553, 0.3042], ["Si", 0.3097, 0.1558, 0.8096], ["O", 0.8333, 0.9863, 0.2741], ["O", 0.931, 0.2247, 0.5724], ["O", 0.942, 0.1643, 0.3371], ["O", 0.6814, 0.6558, 0.1727], ["O", 0.2261, 0.3684, 0.1339], ["O", 0.7025, 0.6931, 0.7386], ["O", 0.0795, 0.7943, 0.8312], ["Be", 0.5596, 0.6852, 0.9096], ["Si", 0.2443, 0.6152, 0.1215], ["O", 0.9906, 0.9898, 0.8579], ["O", 0.1068, 0.9568, 0.3605], ["O", 0.9339, 0.2581, 0.1413], ["O", 0.5379, 0.2886, 0.6378], ["O", 0.1201, 0.3355, 0.5089], ["O", 0.4471, 0.0687, 0.0947], ["Si", 0.5798, 0.477, 0.9282], ["O", 0.8341, 0.3527, 0.9679], ["Si", 0.0189, 0.6848, 0.8899], ["Si", 0.7465, 0.8871, 0.2435], ["Si", 0.1658, 0.8924, 0.2617], ["O", 0.5368, 0.6649, 0.5875], ["Si", 0.9152, 0.0927, 0.5773], ["O", 0.322, 0.5674, 0.7977], ["O", 0.609, 0.8659, 0.6526], ["Be", 0.7743, 0.4496, 0.2538], ["O", 0.2957, 0.765, 0.8713], ["O", 0.1965, 0.4014, 0.8642], ["O", 0.8264, 0.0497, 0.4855], ["O", 0.1282, 0.5601, 0.179], ["O", 0.5672, 0.072, 0.5795], ["O", 0.2663, 0.554, 0.0077], ["O", 0.4043, 0.8769, 0.0146], ["O", 0.407, 0.9312, 0.6587], ["O", 0.0768, 0.3358, 0.2896], ["Si", 0.5055, 0.6042, 0.4714], ["Si", 0.7736, 0.7421, 0.8427], ["Si", 0.5312, 0.2869, 0.7764], ["Si", 0.3237, 0.3256, 0.2141], ["O", 0.4497, 0.811, 0.2741], ["O", 0.0356, 0.0402, 0.5517], ["O", 0.626, 0.94, 0.2762], ["Be", 0.5307, 0.3632, 0.5219], ["Si", 0.0026, 0.3397, 0.5814], ["O", 0.5079, 0.8956, 0.4662], ["Be", 0.1231, 0.421, 0.1677], ["O", 0.3201, 0.1912, 0.207], ["O", 0.2377, 0.7902, 0.3186], ["Be", 0.0922, 0.7681, 0.0964], ["O", 0.6283, 0.2081, 0.8234], ["O", 0.9294, 0.4374, 0.5267], ["O", 0.7767, 0.0598, 0.892], ["Be", 0.3091, 0.8007, 0.9909], ["Si", 0.2206, 0.5274, 0.8833], ["O", 0.6543, 0.1502, 0.0417], ["Si", 0.1346, 0.0382, 0.4585], ["O", 0.7474, 0.8588, 0.1142], ["O", 0.8092, 0.4832, 0.1299], ["Si", 0.9546, 0.3308, 0.0244], ["O", 0.3149, 0.1143, 0.6831], ["O", 0.493, 0.7209, 0.7872], ["O", 0.508, 0.5786, 0.9542], ["O", 0.3875, 0.6536, 0.4254], ["Si", 0.8289, 0.0869, 0.3536], ["O", 0.1946, 0.9349, 0.7412], ["O", 0.5508, 0.2182, 0.2179], ["O", 0.8608, 0.0482, 0.6939], ["Si", 0.8624, 0.9919, 0.8201], ["O", 0.0707, 0.8478, 0.1803], ["O", 0.0434, 0.344, 0.7131], ["Si", 0.4347, 0.9998, 0.975], ["Be", 0.872, 0.4638, 0.4152], ["O", 0.0226, 0.4398, 0.068], ["O", 0.6579, 0.3786, 0.2655], ["O", 0.2514, 0.9815, 0.1908], ["Si", 0.1659, 0.2915, 0.3934], ["O", 0.3325, 0.0572, 0.9047], ["O", 0.4993, 0.476, 0.5003], ["O", 0.2744, 0.7453, 0.6747], ["O", 0.016, 0.6803, 0.0312], ["Si", 0.5046, 0.9161, 0.3317]]}, "run_times": ["r²SCAN and HSE06 on the channel in our DFT code, 2 runs (3 to 12 atoms): 8 to 30 s each on 16 vCPUs (AMD EPYC, Intel Xeon).", "melt, quench and vibrations of the glass with PET-MAD, 6 runs (124 atoms): 3,229 to 3,577 s each on 4 vCPUs (AMD EPYC).", "r²SCAN relaxation of the glass in our DFT code, 6 runs (124 atoms): 152 to 653 s each on 16 vCPUs (AMD EPYC).", "levels of the glass in our DFT code, once with HSE06 and twice with dielectric-dependent PBE0, 6 runs (124 atoms): 196 to 462 s each on 16 vCPUs (AMD EPYC, Intel Xeon).", "melt and quench of the film with PET-MAD, 16 runs (147 atoms): 2,085 to 3,299 s each on 4 vCPUs (AMD EPYC).", "relaxation of the sheet on the film with PET-MAD and D3, 16 runs (183 atoms): 360 to 866 s each on 4 vCPUs (AMD EPYC).", "r²SCAN+rVV10 relaxation of the stack in our DFT code, 16 runs (183 atoms): 58 to 315 s each on 16 vCPUs (AMD EPYC, Intel Xeon)."]}